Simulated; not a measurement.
{"formula": "BaPtZnSn2", "space_group": "P4/nmm", "property": "relaxed structure and formation energy", "method": {"name": "r²SCAN", "program": "our DFT code", "known_error": "On alloys and other crystals with few anions or none in our tests, it missed measured formation enthalpies by 0.05 eV per atom and volumes by 1.5% on average. Its competing phases and elements may have used one too. Put on one zero, their energies agreed within 0.13 meV per atom in nine of ten, but about one magnetic run in fifty ended in another state."}, "notes": ["A learned potential took the relaxation's first steps, and DFT finished it. No distortion of lower symmetry was looked for, except any that an order of spins or orbitals brings, so the crystal may be unstable against one.", "The values with spin–orbit coupling rest on a further run, with no atom moved. All the others leave it out. In our tests on six compounds, our DFT code and VASP differed by 0.01 eV per atom on average in the coupling's effect on the formation energy.", "The hull is built from a list of measured and predicted phases of these elements, in the same method. Most of those were relaxed by a learned potential and then loosely by DFT, which in a few left the potential's cell as it was.", "In our tests the cohesive energies of 22 transition metals missed by 0.4 eV per atom on average, and a compound carries its elements' errors in proportion.", "The states at the Fermi level are averaged over about 0.1 eV.", "A label such as Sn1 counts that element's sites, in the structure's order.", "The formation energy is relative to bcc Ba, fcc Pt, hcp Zn and grey Sn.", "Our list of phases has no other structure of this formula, so none was compared.", "r²SCAN puts grey tin, the reference for Sn, about 0.1 eV per atom too far below white tin, the metal (against the real difference in Mehl et al., arXiv:2010.07168). So a metal's formation energy can be about 0.1 eV too high for each Sn atom, as our fit to measured intermetallics also finds, with a wide scatter. That changes its energy above the hull only where elemental Sn is a competing phase."], "values": {"formation_energy_eV_per_atom": -0.703, "energy_above_hull_meV_per_atom": 0, "cohesive_energy_eV_per_atom": 3.84, "band_gap_eV": 0.0, "states_at_fermi_level_per_eV_per_atom": 0.37, "unenhanced_sommerfeld_coefficient_mJ_per_K2_per_mol_of_atoms": 0.88, "density_g_per_cm3": 8.49, "volume_Å3_per_atom": 24.85, "magnetic_order": "none", "formation_energy_with_spin_orbit_eV_per_atom": -0.69, "band_gap_with_spin_orbit_eV": 0.0, "states_at_fermi_level_with_spin_orbit_per_eV_per_atom": 0.38, "dimensions_of_bonding": 3, "is_polar": false, "nearest_neighbours_Å": {"Pt–Sn": 2.7, "Zn–Sn": 2.81, "Ba–Sn": 3.56}, "neighbours": {"Ba": "8 Sn (4 at 3.56 and 4 at 3.67 Å), 4 Zn at 3.63 Å and 4 Pt at 3.65 Å [1 more Sn at 4.28 Å]", "Pt": "5 Sn (1 at 2.70 and 4 at 2.71 Å) and 4 Ba at 3.65 Å", "Zn": "4 Sn at 2.81 Å, 4 Zn at 3.34 Å and 4 Ba at 3.63 Å", "Sn1": "4 Pt at 2.71 Å, 4 Sn at 3.34 Å and 4 Ba at 3.67 Å", "Sn2": "1 Pt at 2.70 Å, 4 Zn at 2.81 Å and 4 Ba at 3.56 Å"}, "lowest_mixture_of_other_formulas": [{"formula": "BaPtSn3", "space_group": "I4mm", "share_of_atoms": 0.455, "formation_energy_eV_per_atom": -0.734, "structure_is_from": "the Materials Project"}, {"formula": "PtZn3", "space_group": "I4/mmm", "share_of_atoms": 0.218, "formation_energy_eV_per_atom": -0.441, "structure_is_from": "the Materials Project"}, {"formula": "BaPtSn", "space_group": "P2_13", "share_of_atoms": 0.164, "formation_energy_eV_per_atom": -0.963, "structure_is_by_analogy": true}, {"formula": "Ba3Zn2Sn4", "space_group": "C2/m", "share_of_atoms": 0.164, "formation_energy_eV_per_atom": -0.663, "structure_is_from": "OQMD"}], "energy_above_that_mixture_meV_per_atom": -7}, "structure": {"origin_choice": 2, "cell": {"a": 4.729, "c": 11.114}, "sites": [["Ba", "2c", 0.25, 0.25, 0.2479], ["Pt", "2c", 0.25, 0.25, 0.6196], ["Zn", "2a", 0.75, 0.25, 0], ["Sn", "2b", 0.75, 0.25, 0.5], ["Sn", "2c", 0.25, 0.25, 0.8629]], "relaxed_in": "r²SCAN", "before_relaxation": {"source": "a guess, made by putting other elements into another crystal's structure, and relaxing or resizing it with learned potentials", "space_group": "P4/nmm", "origin_choice": 2, "cell": {"a": 4.76, "c": 11.042}, "sites": [["Ba", "2c", 0.25, 0.25, 0.2471], ["Pt", "2c", 0.25, 0.25, 0.6186], ["Zn", "2a", 0.75, 0.25, 0], ["Sn", "2b", 0.75, 0.25, 0.5], ["Sn", "2c", 0.25, 0.25, 0.8647]]}}, "notes_on_the_results": {"notes": ["The relaxed crystal is itself among the listed phases, one built by analogy with a form of BaPtAuSn₂.", "No lower state came from starting with parallel spins."]}, "run_times": {"relaxation_and_ground_state": ["The learned potential PET-MAD, first guess at the structure, which DFT may not use (10 atoms): 15 s on 4 vCPUs (AMD EPYC).", "Our DFT code, r²SCAN single point, 5 runs (10 atoms): from 10 s (128 k-points, light settings) to 19 s (384 k-points) on 4 vCPUs (AMD EPYC), summing to 75 s.", "Our DFT code, r²SCAN relaxation (10 atoms, 144 k-points, 4 steps): 20 s on 4 vCPUs (AMD EPYC).", "Our DFT code, r²SCAN relaxation (10 atoms, 384 k-points, 5 steps): 20 s on 16 vCPUs (AMD EPYC).", "Our DFT code, r²SCAN single point with band energies (10 atoms, 196 k-points, bands at 101 k-points): 12 s on 16 vCPUs (AMD EPYC).", "Our DFT code, r²SCAN single point with density of states (10 atoms, 72 k-points, 576-point k-mesh for the density of states): 19 s on 4 vCPUs (AMD EPYC).", "Our DFT code, r²SCAN+SOC single point with density of states (10 atoms, 72 k-points, 576-point k-mesh for the density of states): 30 s on 16 vCPUs (AMD EPYC).", "Together these used 25 vCPU-minutes."]}}